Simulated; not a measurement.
{"formula": "Na2Np2HfS6", "space_group": "C2/m", "property": "band gap", "method": {"name": "HSE06, without phonons or spin–orbit coupling", "program": "dft", "known_error": "We have no test on such magnets, and in our tests on four magnetic dioxides of actinides HSE06 missed the measured gap by 0.3 eV on average."}, "notes": ["The least direct gap is taken within one spin.", "HSE06 with spin–orbit coupling isn't set up here for magnets.", "Spin–orbit coupling, which is left out, splits a partly filled f shell, and may change this gap markedly.", "Coordinates of k are in the reciprocal axes of the conventional cell.", "The remaining notes are on the crystal's structure and ground state.", "A partly filled 5f shell has several states in r²SCAN, and a calculation can end in one that is up to 0.1 eV per atom above the lowest, with another gap and another ranking of the magnetic orders.", "The ground state's moments on neptunium are the spins alone, without the orbital moments that spin–orbit coupling brings. The real moments on neptunium, and their order, may be quite different, or they may vanish.", "r²SCAN puts the filled 5f levels of neptunium too high and the empty ones too low, so the real gap may be much wider than r²SCAN's.", "r²SCAN can choose the wrong magnetic order, or give one to a crystal that really has none."], "structure": {"cell": {"a": 6.944, "b": 11.815, "c": 7.015, "beta": 108.91}, "sites": [["Na", "4g", 0, 0.1685, 0], ["Np", "4h", 0, 0.3351, 0.5], ["Hf", "2c", 0, 0, 0.5], ["S", "4i", 0.2294, 0, 0.2791], ["S", "8j", 0.2267, 0.1563, 0.7204]], "relaxed_in": "r²SCAN", "starting_structure": "a calculated one from the Alexandria database"}, "values": {"band_gap_eV": 1.3, "gap_type": "indirect", "valence_top_at": "Γ", "conduction_bottom_at": "zone-boundary point k = (0, 1, 0)", "least_direct_gap_eV": 1.62, "least_direct_gap_at": "zone-boundary point k = (0, 1, 0)", "band_gap_with_spin_orbit_eV": null}, "ground_state": {"method": "r²SCAN", "program": "dft", "energy_above_hull_meV_per_atom": 43, "band_gap_eV": 0.57, "band_gap_with_spin_orbit_eV": 0.41, "magnetic_order": "ferromagnetic", "kind_of_order_is_decided_in_this_method": false}, "notes_on_the_results": {"notes": ["Both edges belong to the majority spin.", "The remaining notes are on the crystal's structure and ground state.", "A run with spin–orbit coupling can settle in several states, so it was started both afresh and from the saved density of a run without the coupling. The start from the density gives the values with the coupling, since it ended 39 meV per Np atom below the fresh start, which had a gap of 0.34 eV. These starts can't rule out a still lower state. Each run that read the density was on the DFT code, and its time includes a repeat of the run that saved it."]}, "run_times": {"this_property": ["HSE06 single point with band energies, 2 runs (11 atoms, 3×3×3 k-mesh, bands at 9 k-points, spin-polarised): 2.7 to 21 min each on 16 vCPUs.", "PBEsol+U single point, 2 runs (11 atoms, 12 k-points, spin-polarised): 14 s to 1.8 min each on 4 vCPUs (Intel Xeon).", "PBEsol+U search for the lowest filling of the orbitals (11 atoms, 12 k-points, spin-polarised, light settings): 1.7 min on 4 vCPUs (Intel Xeon).", "Together these used 6.6 vCPU-hours."]}}